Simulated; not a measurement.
{"formula": "Nd2ScSi2", "space_group": "P4/mbm", "property": "plasma frequency and Fermi velocity", "method": {"name": "r²SCAN", "program": "Our DFT code and BoltzTraP2 26.3.1", "known_error": "In our tests on 28 metals, its plasma frequencies missed the measured ones by 13% in the median and were mostly too high, most of all in the magnets Fe and FeSn, at 1.7 and 2.6 times the measured."}, "notes": ["BoltzTraP2 interpolated the bands from 225 irreducible k-points. The sums over the Fermi surface are at 300 K, without spin–orbit coupling. The plasma frequency is Drude's, unscreened. All electrons are taken to have one mean free path λ, which isn't calculated. Correlations that make electrons heavier are left out.", "These are the figures of the magnetic order that is given, and can change much with that order.", "The remaining notes are on the crystal's structure and ground state.", "Nd is calculated as trivalent, with its 4f electrons held in the core, so their moment and levels are left out. Its PAW file is pslibrary's, regenerated with an added f projector that was set by agreement with VASP."], "caution": "The crystal's structure or ground state is in some doubt; see the notes after the results.", "structure": {"cell": {"a": 7.391, "c": 4.428}, "sites": [["Nd", "4g", 0.1773, 0.6773, 0], ["Sc", "2b", 0, 0, 0.5], ["Si", "4h", 0.3822, 0.8822, 0.5]], "relaxed_in": "r²SCAN", "starting_structure": "a calculated one from the Materials Project"}, "values": {"plasma_frequency_eV": 2.27, "rms_fermi_velocity_1e5_m_per_s": 2.88, "resistivity_times_mean_free_path_1e-16_ohm_m2": 30.0, "lowest_plasma_frequency_eV": 2.17, "highest_plasma_frequency_eV": 2.31, "resistivity_times_mean_free_path_along_best_axis_1e-16_ohm_m2": 28.8, "resistivity_times_mean_free_path_along_worst_axis_1e-16_ohm_m2": 32.6, "spin_polarisation_of_current_percent": 19}, "ground_state": {"method": "r²SCAN", "program": "our DFT code", "energy_above_hull_meV_per_atom": 0, "magnetic_order_without_4f_moments": "ferromagnetic"}, "notes_on_the_results": {"notes": ["The plasma frequency is 2.31 eV in the ab plane and 2.17 along c, with a root mean square of 2.27.", "The resistivity times λ is 28.8 × 10⁻¹⁶ Ω m² in the ab plane and 32.6 along c, with a harmonic mean of 30.0.", "The mean plasma frequency is 1.75 eV for the majority spin and 1.45 eV for the minority spin, which add in squares. In these sums the two spins have 0.33 and 0.24 states per eV and atom, with root-mean-square velocities of 2.92 and 2.82 × 10⁵ m/s. With one relaxation time, the current's spin polarisation is 19%, in favour of the majority spin.", "The remaining notes are on the crystal's structure and ground state.", "DFT often gives a metal weak moments, outside its 4f shells, that the real one lacks, so this one's may not be real."]}, "run_times": {"this_property": ["Our DFT code, r²SCAN single point with band energies, 5 runs (10 atoms, 350 k-points, spin-polarised): from 16 s (bands at 42 k-points) to 26 s (bands at 320 k-points) on 16 vCPUs (AMD EPYC), summing to 1.8 min.", "BoltzTraP2, band interpolation and Boltzmann transport, 3 runs (10 atoms, 14 bands): from 4 s (42 irreducible k-points) to 4 s (225 irreducible k-points) on 4 vCPUs (AMD EPYC), summing to 12 s.", "Together these used 30 vCPU-minutes."]}}